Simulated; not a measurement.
{"formula": "Ca2Ni4PtGe3", "space_group": "P-4m2", "property": "plasma frequency and Fermi velocity", "method": {"name": "r²SCAN", "program": "The DFT code and BoltzTraP2 26.3.1", "known_error": "In our tests on 28 metals, its plasma frequencies missed the measured ones by 13% in the median and were mostly too high, most of all in the magnets Fe and FeSn, at 1.7 and 2.6 times the measured."}, "notes": ["BoltzTraP2 interpolated the bands from 315 irreducible k-points. The sums over the Fermi surface are at 300 K, without spin–orbit coupling. The plasma frequency is Drude's, unscreened. All electrons are taken to have one mean free path λ, which isn't calculated. Correlations that make electrons heavier are left out."], "structure": {"cell": {"a": 4.05, "c": 9.879}, "sites": [["Ca", "2g", 0, 0.5, 0.2502], ["Ni", "1a", 0, 0, 0], ["Ni", "1b", 0.5, 0.5, 0], ["Ni", "2g", 0, 0.5, 0.6412], ["Pt", "1c", 0.5, 0.5, 0.5], ["Ge", "1d", 0, 0, 0.5], ["Ge", "2g", 0, 0.5, 0.8766]], "relaxed_in": "r²SCAN", "starting_structure": "a calculated one from the Alexandria database"}, "values": {"plasma_frequency_eV": 4.58, "rms_fermi_velocity_1e5_m_per_s": 4.15, "resistivity_times_mean_free_path_1e-16_ohm_m2": 10.1, "lowest_plasma_frequency_eV": 3.22, "highest_plasma_frequency_eV": 5.12, "resistivity_times_mean_free_path_along_best_axis_1e-16_ohm_m2": 8.33, "resistivity_times_mean_free_path_along_worst_axis_1e-16_ohm_m2": 17.8}, "ground_state": {"method": "r²SCAN", "program": "dft", "energy_above_hull_meV_per_atom": 89, "magnetic_order": "none"}, "notes_on_the_results": {"notes": ["The plasma frequency is 5.12 eV in the ab plane and 3.22 along c, with a root mean square of 4.58. On their own k-mesh, these sums have 0.75 states per eV and atom at the Fermi level.", "The resistivity times λ is 8.33 × 10⁻¹⁶ Ω m² in the ab plane and 17.8 along c, with a harmonic mean of 10.1."]}, "run_times": {"this_property": ["r²SCAN single point with band energies (10 atoms, 294 k-points, bands at 56 k-points): 55 s on 4 vCPUs (Intel Xeon).", "r²SCAN single point with band energies, 4 runs (10 atoms, 294 k-points): from 17 s (bands at 315 k-points) to 53 s (bands at 320 k-points) on 16 vCPUs, summing to 2.1 min.", "BoltzTraP2, band interpolation and Boltzmann transport, 3 runs (10 atoms, 8 bands): from 4 s (56 irreducible k-points) to 5 s (315 irreducible k-points) on 4 vCPUs (AMD EPYC), summing to 14 s.", "Together these used 38 vCPU-minutes."]}}